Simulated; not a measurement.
{"formula": "SrIrO3", "space_group": "Pnma", "property": "surface energy and work function", "of": {"face": "(0 1 0)", "terminations": ["O, with Ir at 0.30 Å beneath it as cut", "SrO, with O at 1.67 Å beneath it as cut"]}, "method": {"name": "r²SCAN on a slab", "program": "dft", "known_error": "In our r²SCAN tests on four faces of Fe and Ni, work functions were 0.25 to 1.0 eV too low, and Fe's mean surface energy matched measurement; other magnets' are untested."}, "notes": ["The slab was started in the crystal's magnetic order, and no other was tried at the face.", "The surface stress is rough: in our test on one face of a metal, it went from 0.8 to 1.9 N/m with the mesh and the thickness.", "The moments are sizes, for each element's outermost atoms, however deep those lie. Each is within a sphere whose radius is about 0.4 of its atom's shortest bond, so a change in that bond at the face changes the value by that alone.", "The cut breaks 19.2 Sr–O (2.44 to 2.74 Å) and 6.4 Ir–O (2.02 Å) bonds per nm², for the two new faces together.", "The slab's two sides differ, so its energy and stress are their means, and any pair of numbers is in the order of the terminations.", "The slab is bare and stoichiometric. A learned potential (PET-OMat) chose its cut and starting positions, from which r²SCAN relaxed it, with its middle held. A reconstruction may have been missed, and no other thickness was tried.", "The values leave out spin–orbit coupling.", "The remaining notes are on the crystal's structure and ground state.", "A real form can lie above another if it is made at high pressure or temperature. DFT can also misrank two forms, as r²SCAN puts rutile above anatase, and hcp Co above bcc.", "Without a U, r²SCAN can turn an insulating oxide or halide with moments into a metal.", "r²SCAN can give a metal moments that are too large, or that the real one lacks, and can choose the wrong order."], "caution": "The crystal's structure or ground state is in some doubt; see the notes after the results.", "values": {"mean_surface_energy_J_per_m2": 1.28, "work_function_eV": [6.03, 2.24], "mean_tensile_surface_stress_averaged_over_directions_N_per_m": 5.7, "outer_atoms_move_out_from_slab_middle_A": [{"O": 0.12}, {"Sr": -0.11, "O": 0.06}], "moment_within_spheres_of_topmost_atoms_μB": [{"Ir": 0.61}, {"Ir": 0.44}], "their_moment_within_spheres_in_the_crystal_μB": [{"Ir": 0.46}, {"Ir": 0.46}]}, "measured": ["Measured on SrIrO3 (orthorhombic perovskite, Pnma): work function 5.3 eV (film, XPS secondary electron cut-off)."], "structure": {"cell": {"a": 5.593, "b": 7.883, "c": 5.581}, "sites": [["Sr", "4c", 0.0381, 0.25, 0.4932], ["Ir", "4a", 0, 0, 0], ["O", "4c", 0.4876, 0.25, 0.5751], ["O", "8d", 0.208, 0.5386, 0.7078]], "relaxed_in": "r²SCAN", "starting_structure": "a calculated one from the Materials Project", "slab": {"atoms": 40, "thickness_A": 15.8, "surface_cell": {"a": 5.58, "b": 5.59, "gamma": 90.0}}}, "ground_state": {"method": "r²SCAN", "program": "dft", "energy_above_hull_meV_per_atom": 50, "magnetic_order": "ferromagnetic"}, "notes_on_the_results": {"notes": ["Another cut of this face gives 1.3 J/m².", "The remaining notes are on the crystal's structure and ground state.", "The crystal lies 50 meV per atom above another structure of this formula, one built by analogy with a form of CaIrO₃, in space group Cmcm.", "The moments vanish in a run with spin–orbit coupling, so the magnetic order that is given may exist only without it."]}, "run_times": {"this_property": ["The learned potential PET-OMat, first guess at the structure, which DFT may not use (20 atoms): 10 s on 4 vCPUs (AMD EPYC).", "The learned potential PET-OMat, screening and relaxations of candidate slabs, 4 runs (at most 96 atoms): from 1.7 min (1 face) to 4.9 min (12 faces) on 16 vCPUs (Intel Xeon), summing to 10 min.", "r²SCAN relaxation in a fixed cell, 6 runs (40 atoms, spin-polarised, cell with vacuum): from 14 min (35 k-points, 7 steps) to 30 min (35 k-points, 15 steps) on 16 vCPUs (AMD EPYC), summing to 2.0 h.", "r²SCAN single point, 9 runs (spin-polarised): from 76 s (20 atoms, 840 k-points) to 6.6 min (40 atoms, 70 k-points, cell with vacuum) on 16 vCPUs (AMD EPYC), summing to 34 min.", "Together these used 44 vCPU-hours.", "These runs were for 6 cuts of its faces together."]}}